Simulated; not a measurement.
{"formula": "GaAl4P5", "space_group": "Imm2", "property": "point defect", "of": {"defect": "C on P's site", "site": ["P", "4d", 0, 0.3, 0.7502]}, "method": {"name": "HSE06 supercell at one k-point, with the atoms held where r²SCAN left them after a search in PBEsol, and corrected for its size", "program": "VASP 6.6.1, with our DFT code for the band gap and the permittivities, and pydefect 0.10.1 for the correction", "known_error": "Only two deep acceptors' levels were checked, which were 0.06 and 0.13 eV deeper than measured."}, "notes": ["Only the nearest neighbours are listed, so longer bonds may be left out.", "A shallow level's depth isn't the hybrid's own, since the model takes its mass and permittivity from the study in r²SCAN.", "The remaining notes are on the crystal's structure and ground state.", "The gap in r²SCAN is typically 20 to 30% too narrow, by our tests."], "caution": "Some of these results are doubtful; see the notes after them.", "structure": {"cell": {"a": 3.873, "b": 19.354, "c": 5.471}, "sites": [["Ga", "2a", 0, 0, 0], ["Al", "4d", 0, 0.1998, 0.0002], ["Al", "4d", 0, 0.4002, 0], ["P", "2b", 0, 0.5, 0.7497], ["P", "4d", 0, 0.0999, 0.7497], ["P", "4d", 0, 0.3, 0.7502]], "relaxed_in": "r²SCAN", "starting_structure": "a guess, made by putting other elements into another crystal's structure, and relaxing or resizing it with learned potentials"}, "values": {"host_band_gap_eV": 2.27, "stable_charges": [0, -1], "transition_levels": [{"charges": "0/-1", "above_valence_band_eV": 0.07, "below_conduction_band_eV": 2.2, "kind": "shallow acceptor"}]}, "ground_state": {"method": "r²SCAN", "program": "our DFT code", "energy_above_hull_meV_per_atom": 2, "magnetic_order": "none"}, "notes_on_the_results": {"notes": ["Charges from +1 to −1 were calculated, in a supercell of 50 atoms whose images lie 9.5 Å apart. There, at one mean-value k-point, away from Γ, VASP relaxed ten defect structures with PBEsol, and then, with r²SCAN, the best at each charge that the defect held. A relaxation stops, often at its first step in the second functional, once it is predicted to gain under 4 meV more in the first or 8 meV in the second, and that gain is counted. One that runs out of steps may have up to 50 meV left. The size correction (after Kumagai and Oba) uses a static permittivity of 9.9. Of three sites it is on the one that is lowest at a charge of −1, by 0.15 and 0.31 eV in PBEsol. Its other charges were started only there, and on another site its levels may differ.", "VASP then ran HSE06 on two of the defect's structures and on the perfect cell, with the atoms held. Those are the states that were stable in r²SCAN or might become so, and the hybrid hasn't tested any other charge. The valence-band top is the perfect cell's highest level, moved by r²SCAN's step from its k-point to the true top, and the gap of 2.3 eV is HSE06's by our DFT code.", "As the Fermi level rises through the gap, the defect's charge goes from 0 to −1. (0/−1) is shallow: no deeper state of its hole was found, and a hydrogen-like model with a calculated band mass of 0.53 free-electron masses binds it by roughly 0.074 eV. No positive state was found to be stable in the gap.", "Counting from the valence-band top, the study from r²SCAN's energies, in the same gap, has (0/−1) shallow, about 0.074 eV from the valence-band top by a hydrogen-like model.", "At a charge of −1, it has 4 Al at 2.01 Å, where P had 4 Al at 2.37 Å.", "In HSE06 some of the charge is in a band at a charge of 0, so that state is left out.", "These further numbers aren't settled. A state at a charge of 0 isn't counted, since some of the charge is in a band. If it is counted, then by HSE06's own states, at 0 and −1, (0/−1) lies 0.28 eV above the valence-band top. The energy of so spread a hole depends on the cell. At its one k-point, the perfect crystal's highest filled level lies 0.11 eV below the valence-band top, and the hole gains up to 0.13 eV by exchange with itself."]}, "run_times": {"this_property": ["Our DFT code, r²SCAN single point (10 atoms, 48 k-points): 7 s on 4 vCPUs (AMD EPYC).", "Our DFT code, HSE06 single point with band energies (10 atoms, 64 k-points, bands at 2 k-points): 63 s on 16 vCPUs (AMD EPYC).", "Our DFT code, r²SCAN single point with band energies (10 atoms, 144 k-points, bands at 4 k-points): 11 s on 4 vCPUs (AMD EPYC).", "Our DFT code, r²SCAN DFPT Γ-point phonons, permittivity and Born charges with their ground state (10 atoms, 80 k-points, further k-points of its own for the field's response): 35 s on 16 vCPUs (AMD EPYC).", "pydefect, finite-size charge corrections, 10 runs: 2 s each on 4 vCPUs, summing to 20 s.", "Its runs, timed or not, include those on the perfect crystal, and the semilocal search for the defect's structures."]}}